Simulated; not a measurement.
{"film": "W", "face": "W(110)", "precursor": "W(CH3)6", "co_reactants": ["chd"], "abbreviations": {"chd": "1,3-cyclohexadiene, C6H8", "C6H6": "benzene, C6H6"}, "about": "A calculated cycle of thermal atomic layer deposition (ALD), in growth on one face of the film itself, so it says nothing of nucleation on another material. Its values are calculated, and use a measurement only where they say so. The precursor and the process may never have been tried, and volatility wasn't calculated. * marks an adsorbed species, (g) a gas and (s) a solid. Formulas show which atoms are joined, and no multiple bonds.", "caveat": "In rev-vdW-DF2's tests of this slab with Cl, CO and an adatom, a finer k-mesh than the energies' moved an energy of adsorption by up to 0.04 eV (2.1%), a wider cell (where the site was the same) by 0.010 eV (0.5%), and more held layers by 0.02 eV (0.8%), where the percentages are of those energies' mean size.", "series": ["Thermal ALD on W(110) with chd, in which the metal's precursor changes", "Thermal ALD on W(110) from W(CH3)6, in which the co-reactant changes", "Thermal ALD from W(CH3)6 and chd, in which the film or its face changes"], "conditions": "W(CH3)6 at 10 Pa for 2 s, then chd at 100 Pa for 10 s, each followed by 5 s in vacuum.", "method": {"slab": "The slab was cut from the crystal at rev-vdW-DF2's lattice (a = 3.172 Å), and is 6.7 Å thick, with its lowest 50% of atoms held.", "dft": "Plane-wave PAW DFT in our DFT code. Each adsorbed fragment and each step was calculated alone on a slab about 11 to 14 Å wide. Learned potentials proposed poses and paths, and rev-vdW-DF2 gave the structures and the adsorbates' harmonic vibrations. r²SCAN+rVV10, optB88-vdW and RPBE are single points on those. optB88-vdW is close kin to rev-vdW-DF2, so their agreement shows little. RPBE has no dispersion, and can leave a molecule unbound on those structures, which acts as a false barrier to its landing, so its kinetics means little for bulky precursors.", "network": "The steps were listed by rule: the loss of each ligand, the scissions of small fragments, chosen transfers of H and of ligands, and the ways to volatile products. A step outside that list may be faster. A metal complex or silane that any of our cycles doses is taken only in the pose in which it lands, even where a step makes it on the face. Some have a form that is lower by 0.2 to about 2 eV, so such a step can be far too slow. A larger ligand breaks down only by the one or two routes that a rough search with the learned potential PET-MAD found easiest, and takes H in one order. That choice matters: for one Ru precursor, adding other cycles' carbon fragments cut the growth 7 to 600 times, and the precursor's own deposition thousands of times.", "rates": "Harmonic transition-state theory, on the adsorbates' own modes less a saddle's lowest, with those under 50 cm⁻¹ raised to that, and ideal gases with their full entropy. There's no tunnelling, and equivalent paths count once. Diffusion and a molecule's landing in its adsorbed state are assumed to have no barrier. An atom joins or leaves a solid, with no barrier, as a bare adatom. On a flat face a lone one usually lies well above the solid, so the last ligand may leave more easily at a real step or island. A metal atom can also do so with one of the face's O, as at a kink, and in a further run with one halogen. Either can give etching, which may or may not be real. Where DFT's layers of a compound film's own elements, or of Al or Zn, gather into islands, atoms also pass straight between those and the solids, which can speed etching as well as growth, though a step's values are a lone adatom's. Other atoms first have to leave theirs.", "simulation": "Our own mean-field rate equations, with 15 sites a nm² and nothing fitted to measurements, ran from the clean face for up to 100 cycles. Residues can go on building up for thousands, so even a growth that isn't marked as still changing may later fall, or stop. By-products never return, one with a metal, Si or B but no C or H leaves no faster than its vapour pressure in that functional allows (where it isn't also a reactant, and the calculated solids and 100 Pa of O2 can make it up; RPBE's is often many powers of ten above the others', and can give false etching), and the face keeps its structure. In a cycle, residues stay on top and block the face, and a solid that their chemical potentials favour is only noted. The precursor was also run by itself, on the steps that all its cycles on this face share, and once more with its metal's carbides, nitrides, oxides and phosphides free to grow and one atomic layer of the film within reach. Any carbon of its own can also become graphite, with no barrier, in a third such run, and in no other. In those three its own O, and its N except on a nitride, are crowded as its other fragments are. No other solid has a surface of its own, so the model can miss the growth of an oxide that ends a real window. The cycles ended sooner only where they repeated exactly, or were very slow to integrate. Any others are marked as still changing if their deposit varied by over 5% plus 0.005 atoms a nm² in the last 30, unless they swing. A swing's mean can depend on the time steps. Bare foreign adatoms that are under 1e-20 a site name no solid, unless the face also holds islands of them, or bare carbon chains.", "crowding": "A fragment's binding weakens as in DFT's layers of it, or of one with the same two or more atoms other than H, and steeply beyond the densest, which a small cell can make too sharp for a large ligand. Any other, and NH3, is raised by the layer's spreading pressure times its van der Waals footprint, and if it's volatile by at most its binding. Any attraction in DFT's layers is left out, unless single atoms gather into islands. A gas with a calculated vapour pressure counts as volatile above 1e-4 Pa, a sharp switch that can itself start or stop the growth. Only this cycle's own layers lend their curves, so another cycle on this face may crowd the same fragment differently. A molecule that may lie on top of the layer takes almost no room, so one that evaporates slowly can pile up past a layer. A metal complex's saddle is raised as its reactants are, and any other by the mean of its two sides. There are no hydrogen bonds between unlike species, so NH3 and H2O are hindered too much. In 5678 of our rev-vdW-DF2 calculations of a fragment or a saddle in a layer of another, made after this rule was chosen, the mean rise was 0.52 eV, and 0.80 eV by this rule, whose mean error was 0.50 eV (77% of the rises' mean size). 40% of those layers were of O, CO, Cl or F, and 75% on pure metals. A full layer can jam, since a step's products need their whole size in it, which can give a false lack of growth. Growth can be very sensitive to those sizes: making one residue 7% smaller cut one cycle's a hundredfold, and giving fragments that differ only in H their own sizes, in place of one, moved some onsets by over 200 K, in several functionals alike. The model also assumes that H crowds only H, that bare metal atoms crowd only each other, that a co-reactant's own O, N, halogen, Si, B, Al or Zn species crowd only each other (but for O beside a halide or oxide precursor), and that all the rest crowd each other. In DFT's layers those groups do crowd each other. The assumption stands in for a real layer's defects and for reactions on top of it, so the groups' amounts can add up to more than a real face holds. One further run has a single group. Where a layer was calculated in two cells, and its lone fragment binds more strongly in the wider one than in the narrower, that gain is left out, as is any smaller repulsion."}, "checks_against_measurements": ["This model missed our pass mark against published processes (70% of each outcome right, and temperatures within 50 K, better than guessing their median and 75% in order). So did an earlier version, whose cases guided its changes. It ran at its own doses, on flat faces, and is fitted to no case, but wasn't built blind to any. Growth counted, self-limited or not, at any temperature that the paper tried, unless one foreign solid stayed favoured. The figures are rev-vdW-DF2's. Its new cases are too few for a pass. Of 6 processes that grew the metal, it grew it in 3, but all of those are just old cases with one more dose. In 6 that grew an oxide or a nitride, it grew no metal, but nothing else either. For 7 precursors, its temperatures of decomposition were a mean 219 K from the published ones (42% of the absolute temperature; +162 K with its sign), or 120 K (23%; +40 K) if their carbon can become graphite, against 85 K for guessing their median. Many of the published ones are only upper bounds, and one is disputed. On the old cases, which are no test of the changes, it grew the metal in 19 of the 24 that did (RPBE in 4, and rev-vdW-DF2 in 2 if every adsorbate crowds every other), and wrongly in 3 of the 11 that didn't. It was off by 78 K (16%; +58 K) in 18 lowest reported temperatures of growth, against 47 K for guessing, and by 267 K (50%; +255 K) in 8 of decomposition, or 126 K (24%; +37 K) with graphite, against 86 K. Temperatures outside 50 to 650 °C count as those ends, and without graphite 9 of the 15 precursors didn't decompose below 650 °C. Most of the processes that grew the metal burn the ligands of Ru, Rh or Ir, and none confirms the model's growth from a chloride, or of a silicide or an aluminide.", "The model also missed our pass mark on published processes for Co, Cu, Ni, Pt, W and four nitrides, with no silicide or aluminide among them. They were listed beforehand, but the model was then changed after runs on closely related cycles, and a few weren't calculated. In rev-vdW-DF2 it grew the metal in 13 of 15 that did (7 if every adsorbate crowds every other, and 4 in RPBE), though two of those were only a Cu precursor's own decomposition. The count stayed at 13 until more of nitrogen's steps were added, which made it 14, but that came after these results had been seen, so the gain is no test. It grew the metal in just 2 of 12 more that had been set aside as poorer tests. It grew a conducting nitride in 2 of 10 that did, and only from 450 °C. Of 28 that gave an oxide, another nitride or nothing, it wrongly grew the conductor in 11 (4 with that crowding), and nothing in 14. With O₂ or O₃ as the only co-reactant, all 12 processes of Co, Cu, Ni and W really gave oxides, but it gave the metal in 7. It was off by a mean 122 K (23% of the absolute temperature; +89 K with its sign) in 11 lowest reported temperatures of growth, most of all on the nitrides, against 79 K for guessing their median. In 11 temperatures of decomposition, many only bounds and none on Cu or Ni, it was off by 264 K (51%; +264 K), or 135 K (26%; +84 K) with graphite, against 66 K. Those figures count as 650 °C the 2 that didn't grow below that, and the 7 that didn't decompose (1 with graphite).", "Against the tabulated enthalpies of 26 whole reactions of 12 precursors (halides, carbonyls and RuO₄), for each molecule of precursor, the mean absolute error was 1.57 eV (47% of the mean size) in rev-vdW-DF2, 1.59 (47%) in r²SCAN+rVV10, 1.94 (57%) in optB88-vdW and 1.76 (52%) in RPBE. Every one was too far uphill in every method, so the methods' spread doesn't show this error. VASP repeated three of them in all but RPBE, and was a further 0.05 to 0.36 eV uphill (2% to 13% of the error). In rev-vdW-DF2, 93 differences between them of over 0.3 eV (5.1 on average) were 15% off, and 95% had the right sign. So rev-vdW-DF2 missed our pass mark (0.5 eV and 15%). For 3 that burn two precursors' ligands, the mean absolute error was 5.53 eV (8.9% of the mean size) in rev-vdW-DF2, 4.46 (7.1%) in r²SCAN+rVV10, 5.67 (9.1%) in optB88-vdW and 4.88 (7.8%) in RPBE. So rev-vdW-DF2 missed our pass mark (the same).", "Against 15 barriers of small molecules on Ru, Rh, Ir and NiAl, derived from measurements (three are those of functionals that match molecular beams, one of them RPBE), the mean absolute error was 0.41 eV (46% of the mean size) in rev-vdW-DF2, 0.50 (55%) in r²SCAN+rVV10, 0.35 (39%) in optB88-vdW and 0.16 (18%) in RPBE. On average rev-vdW-DF2 put the 7 from the gas 0.56 eV (77%) too low, the 5 splittings on the surface 0.29 eV (31%) too low and the 3 recombinations 0.28 eV (22%) too high. In rev-vdW-DF2, 29 differences between them of over 0.2 eV (0.87 on average) were 58% off, and 86% had the right sign. So rev-vdW-DF2 missed our pass mark (0.2 eV and 25%, with differences under 50% off and 85% right in sign). RPBE met it. Trends between faces are barely tested. No measured case had a halogen, a precursor or a large ligand, or was on Mo or a silicide.", "Against 9 binding energies of H, O and small molecules on Ru, Rh and Ir, derived from measurements, the mean absolute error was 0.33 eV (29% of the mean size) in rev-vdW-DF2, 0.49 (43%) in r²SCAN+rVV10, 0.33 (29%) in optB88-vdW and 0.29 (25%) in RPBE. In rev-vdW-DF2, all of them were too strong. RPBE's error is mostly that of NH₃ and two alkanes, which it binds too weakly or not at all. In rev-vdW-DF2, 7 differences between them of over 0.2 eV (0.61 on average) were 25% off, and 100% had the right sign. So rev-vdW-DF2 missed our pass mark (0.2 eV and 25%, with differences under 50% off and 85% right in sign). Trends between faces are barely tested. No measured case had a halogen, a precursor or a large ligand, or was on Mo or a compound."], "this_network": {"fragments": 49, "steps": {"with a saddle": 61, "with no saddle on their lowest proposed path": 1, "with an estimated top": 3}, "layers": 6}, "how_steps_are_given": "Each functional's list is the reaction energy and the barrier (electronic, in eV), and log10 of the rate constant per second at 200, 300 and 400 °C. All are for the bare face, and count from reactants that lie apart, so crowding changes them. A rate is the constant times each reactant's coverage, and a landing's is for one site at its dose's pressure. The bonds and the prefactor are rev-vdW-DF2's, and the prefactor goes with the electronic barrier at 300 °C. The lists of fastest steps rank only scissions, chosen transfers and desorption, and not additions or most other reverse steps, which may be faster.", "cycle": {"simulation": "rev-vdW-DF2's at 400 °C", "outcome": "no growth of W, with solid C favoured", "route": "A closed route for one unit of film, which doesn't run at any useful rate. It's pieced together from the commonest steps in any of that simulation's cycles, with a preference for taking up a co-reactant and for ordinary by-products.", "net": {"reaction": "W(CH3)6(g) + 3 chd(g) → W(s) + 3 C6H6(g) + 6 CH4(g)", "electronic energy, and free energy at 200, 300 and 400 °C with each gas at 1 bar, in eV": {"rev-vdW-DF2": [-7.8, -10.85, -11.45, -12.03], "r²SCAN+rVV10": [-7.89, -10.93, -11.53, -12.12], "optB88-vdW": [-7.68, -10.73, -11.32, -11.91], "RPBE": [-8.59, -11.64, -12.24, -12.82]}, "agreement": "The functionals agree on the sign at 300 °C, where they differ by up to 0.92 eV, or 8% of its mean size.", "by_other_methods": {"about": "Enthalpy at 298 K, partly from measurement. The gases and the solid's free atoms are in each method, in Gaussians, with rev-vdW-DF2's vibrations. The atoms condense by their elements' measured enthalpies of sublimation (CRC Handbook, 2000), and a compound forms from its elements in rev-vdW-DF2. It has no spin–orbit coupling, whose lowering of a heavy atom would put deposition further downhill. No rate or simulation uses it. Against the tabulated enthalpies of 12 reductions of gaseous halides and oxides by H₂, the mean absolute error was 0.46 eV (20% of the mean size) in ωB97M-V, 0.55 (23%) in ωB97M(2) and 0.35 (15%) in CCSD(T). So ωB97M-V missed our pass mark (0.5 eV and 15%). On the 26 reactions by which the slabs' methods were checked, the mean absolute error was 0.72 eV (21% of the mean size) in ωB97M-V, 0.85 (25%) in ωB97M(2) and 0.32 (9.4%) in CCSD(T). On the 3 that burn ligands, the mean absolute error was 1.68 eV (2.7% of the mean size) in ωB97M-V, 1.68 (2.7%) in ωB97M(2) and 0.32 (2.1%) in CCSD(T) (on the 1 that gave a value). No scored case had Rh or Ir.", "enthalpy_at_25_°C_eV": {"CCSD(T)": -8.05, "ωB97M-V": -8.32, "ωB97M(2)": -7.91}}}, "doses": [{"dose": "W(CH3)6", "sum": "W(CH3)6(g) + 6 H* → W(s) + 6 CH4(g)", "steps": [{"step": "W(CH3)6(g) → W(CH3)6*", "rev-vdW-DF2": [-0.84, 0.0, 3.7, 3.6, 3.6], "r²SCAN+rVV10": [-1.05, 0.0, 3.7, 3.6, 3.6], "optB88-vdW": [-0.88, 0.0, 3.7, 3.6, 3.6], "RPBE": [0.32, 0.32, -3.2, -2.5, -2.0]}, {"step": "W(CH3)6* + H* → W(CH3)5* + CH4*", "note": "Its top isn't a converged saddle, but is held where a learned potential's was. In DFT further bonds parted beyond its top.", "rev-vdW-DF2": [-3.4, 0.3, 9.3, 9.8, 10.2], "r²SCAN+rVV10": [-3.56, 0.31, 9.2, 9.7, 10.1], "optB88-vdW": [-3.08, 0.32, 9.1, 9.7, 10.1], "RPBE": [-2.66, 0.39, 8.3, 9.0, 9.5], "log10_prefactor": 12.5}, {"step": "W(CH3)5* → W(CH3)4* + CH3*", "note": "Its lowest proposed path had no saddle. Any further barrier is the height of a pose on that path over the lowest one.", "rev-vdW-DF2": [-0.69, 0.07, 12.4, 12.5, 12.6], "r²SCAN+rVV10": [-0.83, 0.05, 12.6, 12.6, 12.7], "optB88-vdW": [-0.68, 0.04, 12.6, 12.7, 12.7], "RPBE": [-0.68, 0.0, 13.0, 13.0, 13.0], "log10_prefactor": 13.1}, {"step": "W(CH3)4* → W(CH3)3* + CH3*", "rev-vdW-DF2": [-0.65, 0.05, 12.5, 12.6, 12.7], "r²SCAN+rVV10": [-0.73, 0.03, 12.7, 12.8, 12.8], "optB88-vdW": [-0.64, 0.06, 12.5, 12.5, 12.6], "RPBE": [-0.88, 0.04, 12.6, 12.7, 12.7], "bonds_at_the_saddle": "W–C 2.95 Å", "log10_prefactor": 13.0}, {"step": "W(CH3)3* → W(CH3)2* + CH3*", "rev-vdW-DF2": [-0.95, 0.19, 10.7, 11.0, 11.3], "r²SCAN+rVV10": [-1.1, 0.2, 10.6, 10.9, 11.2], "optB88-vdW": [-0.83, 0.18, 10.8, 11.1, 11.4], "RPBE": [-0.74, 0.22, 10.4, 10.8, 11.1], "bonds_at_the_saddle": "W–C 2.71 Å", "log10_prefactor": 12.7}, {"step": "W(CH3)2* → W(CH3)* + CH3*", "rev-vdW-DF2": [0.28, 0.7, 5.6, 6.8, 7.7], "r²SCAN+rVV10": [0.23, 0.78, 4.7, 6.2, 7.2], "optB88-vdW": [0.28, 0.71, 5.5, 6.8, 7.7], "RPBE": [0.13, 0.8, 4.5, 6.0, 7.0], "bonds_at_the_saddle": "W–C 3.33 Å", "log10_prefactor": 13.0}, {"step": "W(CH3)* + H* → W* + CH4*", "note": "Its top isn't a converged saddle, but is held where a learned potential's was.", "rev-vdW-DF2": [0.5, 0.82, 3.4, 5.0, 6.2], "r²SCAN+rVV10": [0.73, 0.95, 2.1, 3.9, 5.2], "optB88-vdW": [0.44, 0.86, 3.1, 4.8, 5.9], "RPBE": [0.41, 0.88, 2.8, 4.5, 5.7], "log10_prefactor": 12.3}, {"step": "CH3* + H* → CH4*", "times": "4", "rev-vdW-DF2": [0.86, 1.56, -2.5, 0.6, 2.7], "r²SCAN+rVV10": [1.15, 1.82, -5.2, -1.7, 0.7], "optB88-vdW": [0.69, 1.47, -1.5, 1.3, 3.3], "RPBE": [0.42, 1.4, -0.8, 2.0, 3.9], "bonds_at_the_saddle": "C–H 1.50 Å", "log10_prefactor": 14.3}, {"step": "CH4* → CH4(g)", "times": "6", "rev-vdW-DF2": [0.12, 0.12, 11.3, 11.3, 11.3], "r²SCAN+rVV10": [0.15, 0.15, 11.0, 11.0, 11.1], "optB88-vdW": [0.15, 0.15, 10.9, 11.0, 11.0], "RPBE": [-0.07, 0.0, 13.0, 13.0, 12.7], "log10_prefactor": 12.4}, {"step": "W* → W(s)", "reaction_energy_eV": {"rev-vdW-DF2": -1.3, "r²SCAN+rVV10": -1.36, "optB88-vdW": -1.22, "RPBE": -1.2}}]}, {"dose": "chd", "sum": "3 chd(g) → 3 C6H6(g) + 6 H*", "steps": [{"step": "chd(g) → chd*", "times": "3", "rev-vdW-DF2": [-2.73, 0.0, 5.0, 4.9, 4.9], "r²SCAN+rVV10": [-3.2, 0.0, 5.0, 4.9, 4.9], "optB88-vdW": [-2.49, 0.0, 5.0, 4.9, 4.9], "RPBE": [-1.13, 0.0, 5.0, 4.9, 4.9]}, {"step": "chd* → cyclo[CH2CHCHCHCHCH]* + H*", "times": "3", "rev-vdW-DF2": [-0.61, 0.22, 11.7, 12.0, 12.2], "r²SCAN+rVV10": [-0.75, 0.26, 11.3, 11.7, 12.0], "optB88-vdW": [-0.53, 0.22, 11.7, 12.0, 12.3], "RPBE": [-0.51, 0.22, 11.7, 12.0, 12.3], "bonds_at_the_saddle": "C–H 1.48 Å", "log10_prefactor": 14.0}, {"step": "cyclo[CH2CHCHCHCHCH]* → C6H6* + H*", "times": "3", "rev-vdW-DF2": [-0.84, 0.08, 13.0, 13.0, 13.0], "r²SCAN+rVV10": [-0.91, 0.09, 12.9, 12.9, 13.0], "optB88-vdW": [-0.87, 0.1, 12.7, 12.8, 12.9], "RPBE": [-0.86, 0.09, 12.9, 12.9, 13.0], "bonds_at_the_saddle": "C–H 1.42 Å", "log10_prefactor": 13.7}, {"step": "C6H6* → C6H6(g)", "times": "3", "rev-vdW-DF2": [2.53, 2.53, -10.4, -5.7, -2.4], "r²SCAN+rVV10": [2.95, 2.95, -14.9, -9.3, -5.5], "optB88-vdW": [2.29, 2.29, -7.8, -3.5, -0.6], "RPBE": [0.97, 0.97, 6.2, 8.0, 9.3], "log10_prefactor": 16.6}]}]}, "competing_reactions": {"fastest_steps_of_each_reactant_and_ligand": {"W(CH3)6*": [{"step": "W(CH3)6* → W(CH3)5* + CH3*", "rev-vdW-DF2": [-4.26, 0.04, 11.7, 11.7, 11.8], "r²SCAN+rVV10": [-4.71, 0.02, 12.0, 12.0, 12.0], "optB88-vdW": [-3.77, 0.09, 11.2, 11.3, 11.4], "RPBE": [-3.08, 0.17, 10.4, 10.6, 10.8], "bonds_at_the_saddle": "W–C 2.31 Å", "log10_prefactor": 12.1}, {"step": "W(CH3)6* → W(CH2)(CH3)5* + H*", "rev-vdW-DF2": [-3.23, 0.41, 9.3, 9.9, 10.2], "r²SCAN+rVV10": [-3.65, 0.43, 9.1, 9.7, 10.1], "optB88-vdW": [-2.73, 0.47, 8.7, 9.3, 9.8], "RPBE": [-1.92, 0.58, 7.5, 8.3, 9.0], "bonds_at_the_saddle": "C–H 1.49 Å", "log10_prefactor": 13.5}, {"step": "W(CH3)6* + H* → W(CH3)5* + CH4*", "values": "as above"}, {"step": "W(CH3)6* → W(CH3)6(g)", "rev-vdW-DF2": [0.84, 0.84, 7.5, 9.0, 10.0], "r²SCAN+rVV10": [1.05, 1.05, 5.2, 7.1, 8.4], "optB88-vdW": [0.88, 0.88, 7.1, 8.7, 9.7], "RPBE": [-0.32, 0.0, 13.0, 13.1, 13.1], "log10_prefactor": 16.4}], "chd*": [{"step": "chd* → cyclo[CH2CHCHCHCHCH]* + H*", "values": "as above"}, {"step": "chd* → chd(g)", "rev-vdW-DF2": [2.73, 2.73, -11.1, -6.0, -2.4], "r²SCAN+rVV10": [3.2, 3.2, -16.1, -10.1, -5.9], "optB88-vdW": [2.49, 2.49, -8.6, -3.9, -0.6], "RPBE": [1.13, 1.13, 5.9, 8.1, 9.6], "log10_prefactor": 18.0}], "CH3*": [{"step": "CH3* → CH2* + H*", "rev-vdW-DF2": [-0.43, 0.58, 8.4, 9.3, 10.0], "r²SCAN+rVV10": [-0.52, 0.62, 8.0, 8.9, 9.6], "optB88-vdW": [-0.39, 0.6, 8.1, 9.1, 9.7], "RPBE": [-0.39, 0.62, 8.0, 9.0, 9.7], "bonds_at_the_saddle": "C–H 1.69 Å", "log10_prefactor": 14.4}, {"step": "CH3* → CH3(g)", "rev-vdW-DF2": [2.71, 2.71, -11.5, -6.5, -3.1], "r²SCAN+rVV10": [2.76, 2.76, -11.9, -6.9, -3.4], "optB88-vdW": [2.58, 2.58, -10.0, -5.3, -2.1], "RPBE": [2.09, 2.09, -4.8, -1.1, 1.5], "log10_prefactor": 17.3}]}, "the_precursor_alone": {"about": "One dose and purge of the precursor on the clean face at 400 °C, in rev-vdW-DF2's simulation.", "gases_given_off_less_taken_up_per_nm2": {"H2(g)": 21, "W(CH3)6(g)": -2.3, "CH4(g)": 0.006}, "left_on_each_nm2": {"C2*": 7.0}, "one_of_its_routes": "W(CH3)6(g) → W(s) + 9 H2(g) + 3 C2*", "steps": [{"step": "W(CH3)6(g) → W(CH3)6*", "values": "as above"}, {"step": "W(CH3)6* → W(CH3)5* + CH3*", "values": "as above"}, {"step": "W(CH3)5* → W(CH3)4* + CH3*", "values": "as above"}, {"step": "W(CH3)4* → W(CH3)3* + CH3*", "values": "as above"}, {"step": "W(CH3)3* → W(CH3)2* + CH3*", "values": "as above"}, {"step": "W(CH3)2* → W(CH2)(CH3)* + H*", "rev-vdW-DF2": [-0.2, 0.4, 10.0, 10.6, 11.0], "r²SCAN+rVV10": [-0.32, 0.43, 9.7, 10.3, 10.8], "optB88-vdW": [-0.07, 0.43, 9.7, 10.3, 10.8], "RPBE": [-0.02, 0.44, 9.6, 10.2, 10.7], "bonds_at_the_saddle": "C–H 1.62 Å", "log10_prefactor": 14.1}, {"step": "W(CH2)(CH3)* → W(CH3)* + CH2*", "rev-vdW-DF2": [0.05, 0.59, 8.0, 9.2, 10.0], "r²SCAN+rVV10": [0.03, 0.58, 8.1, 9.3, 10.1], "optB88-vdW": [-0.04, 0.51, 8.9, 9.9, 10.6], "RPBE": [-0.25, 0.35, 10.6, 11.3, 11.8], "bonds_at_the_saddle": "W–C 2.98 Å", "log10_prefactor": 14.4}, {"step": "W(CH3)* → W(CH2)* + H*", "rev-vdW-DF2": [-0.41, 0.39, 8.5, 9.0, 9.4], "r²SCAN+rVV10": [-0.53, 0.47, 7.7, 8.3, 8.8], "optB88-vdW": [-0.24, 0.49, 7.5, 8.1, 8.6], "RPBE": [0.02, 0.7, 5.2, 6.3, 7.1], "bonds_at_the_saddle": "C–H 1.56 Å", "log10_prefactor": 12.5}, {"step": "W(CH2)* → W* + CH2*", "rev-vdW-DF2": [-0.39, 0.22, 10.5, 10.8, 11.1], "r²SCAN+rVV10": [-0.41, 0.2, 10.6, 11.0, 11.2], "optB88-vdW": [-0.41, 0.21, 10.5, 10.9, 11.2], "RPBE": [-0.43, 0.22, 10.4, 10.8, 11.1], "bonds_at_the_saddle": "W–C 3.13 Å", "log10_prefactor": 12.8}, {"step": "CH3* → CH2* + H*", "times": "4", "values": "as above"}, {"step": "CH2* → CH* + H*", "times": "6", "rev-vdW-DF2": [-0.88, 0.18, 11.9, 12.1, 12.2], "r²SCAN+rVV10": [-1.08, 0.09, 12.8, 12.9, 12.9], "optB88-vdW": [-0.86, 0.22, 11.4, 11.7, 11.9], "RPBE": [-0.92, 0.15, 12.2, 12.3, 12.5], "bonds_at_the_saddle": "C–H 1.46 Å", "log10_prefactor": 13.7}, {"step": "CH* → C* + H*", "times": "6", "rev-vdW-DF2": [0.11, 1.28, 0.6, 2.8, 4.4], "r²SCAN+rVV10": [0.01, 1.27, 0.7, 2.9, 4.4], "optB88-vdW": [0.17, 1.33, 0.1, 2.3, 4.0], "RPBE": [0.25, 1.32, 0.2, 2.5, 4.1], "bonds_at_the_saddle": "C–H 1.58 Å", "log10_prefactor": 14.1}, {"step": "2 C* → C2*", "times": "3", "rev-vdW-DF2": [-0.17, 1.71, -4.8, -1.7, 0.5], "r²SCAN+rVV10": [-0.07, 1.87, -6.5, -3.1, -0.7], "optB88-vdW": [-0.24, 1.65, -4.1, -1.1, 1.0], "RPBE": [-0.37, 1.5, -2.5, 0.2, 2.2], "bonds_at_the_saddle": "C–C 2.04 Å", "log10_prefactor": 13.4}, {"step": "2 H* → H2*", "times": "9", "rev-vdW-DF2": [1.03, 1.07, 2.5, 4.6, 6.0], "r²SCAN+rVV10": [1.21, 1.23, 0.6, 3.0, 4.8], "optB88-vdW": [1.0, 1.05, 2.8, 4.7, 6.1], "RPBE": [1.01, 1.06, 2.7, 4.7, 6.1], "bonds_at_the_saddle": "H–H 1.05 Å", "log10_prefactor": 14.0}, {"step": "H2* → H2(g)", "times": "9", "rev-vdW-DF2": [0.43, 0.43, 10.3, 11.0, 11.5], "r²SCAN+rVV10": [0.58, 0.58, 8.8, 9.7, 10.4], "optB88-vdW": [0.37, 0.37, 11.0, 11.5, 11.9], "RPBE": [0.25, 0.25, 12.2, 12.6, 12.8], "log10_prefactor": 14.8}, {"step": "W* → W(s)", "values": "as above"}]}, "by_thermodynamics": {"about": "Each reactant's most favourable overall reaction by itself or with the film, whatever its rate, among the calculated solids and this network's gases, by rev-vdW-DF2's free energy at 300 °C.", "W(CH3)6": {"reaction": "5 W(s) + W(CH3)6(g) → 6 WC(s) + 9 H2(g)", "electronic energy, and free energy at 200, 300 and 400 °C with each gas at 1 bar, in eV": {"rev-vdW-DF2": [-3.92, -9.65, -10.49, -11.33], "r²SCAN+rVV10": [-2.99, -8.71, -9.55, -10.39], "optB88-vdW": [-3.48, -9.2, -10.04, -10.88], "RPBE": [-1.57, -7.3, -8.13, -8.98]}, "agreement": "The functionals agree on the sign at 300 °C, where they differ by up to 2.36 eV, or 25% of its mean size."}, "chd": {"reaction": "6 W(s) + chd(g) → 6 WC(s) + 4 H2(g)", "electronic energy, and free energy at 200, 300 and 400 °C with each gas at 1 bar, in eV": {"rev-vdW-DF2": [-3.24, -5.51, -5.78, -6.07], "r²SCAN+rVV10": [-2.88, -5.15, -5.43, -5.71], "optB88-vdW": [-2.98, -5.25, -5.52, -5.81], "RPBE": [-1.02, -3.29, -3.57, -3.85]}, "agreement": "The functionals agree on the sign at 300 °C, where they differ by up to 2.21 eV, or 44% of its mean size."}}, "decomposition_in_the_gas": {"method": "Single points in Gaussian bases in our DFT code, on PBE0-D3(BJ) structures, for the single steps that a search with the learned potential OrbMol-v2 found likeliest. Saddles have transition-state theory's rates, and bonds that break without one a ceiling, from rejoining at every collision. The rates are for 10 Pa of the vapour in 100 Pa of N2, and are forward ones alone, so less is lost where the products rejoin. Surfaces, chains and routes of several steps aren't counted, and can be far faster. Against 5 measured rates of silanes' and aluminium alkyls' eliminations at high pressure, the rates were off by a mean factor of 18.1 in ωB97M-V, 19.8 in PBE0-D3(BJ) and 86.0 in r²SCAN-D4. As free-energy barriers, in ωB97M-V, 8 differences between them of over 0.2 eV (0.68 on average) were 29% off, and 100% had the right sign. So ωB97M-V missed our pass mark (tenfold, with differences under 50% off and 85% right in sign). No transition metal's rate was checked, nor the slowing at low pressure. These rates aren't in the simulation.", "W(CH3)6": {"fastest_at_400_°C": "W(CH3)6 → W(CH3)5 + CH3", "log10 of a ceiling on the calculated channels' forward rate per second at 200, 300 and 400 °C": {"ωB97M-V": [3.1, 5.5, 6.3], "PBE0-D3(BJ)": [3.7, 5.7, 6.4], "r²SCAN-D4": [4.3, 5.9, 6.5], "ωB97M(2)": [1.8, 4.8, 6.1], "CCSD(T)": [2.6, 5.3, 6.2]}}, "chd": {"fastest_at_400_°C": "chd → cyclo[CH2CHCHCHCHCH] + H", "doubts": ["A molecule with a ring or a multiple bond often falls apart fastest by a shift of hydrogen, a retro-ene step or its ring's opening, which the total lacks."], "log10 of a ceiling on the calculated channels' forward rate per second at 200, 300 and 400 °C": {"ωB97M-V": [-17.9, -11.9, -7.6], "PBE0-D3(BJ)": [-15.8, -10.2, -6.2], "r²SCAN-D4": [-14.8, -9.3, -5.4], "ωB97M(2)": [-18.4, -12.3, -7.9], "CCSD(T)": [-18.5, -12.3, -8.0]}}}}, "simulated_growth": {"about": "Simulated every 25 °C. Growth is the metal's atoms a nm² in the last cycle, and counts from 0.15. It's unlimited, as in chemical vapour deposition, if it's over 30 or if a dose of the precursor by itself still deposits over a quarter as much after 200 to 1,900 s of it, on the shared steps, which lack any traps or routes that this cycle's add. That deposit may then still be changing, by tenfold or more. What one reactant deposits otherwise is named at about that share, and etching is a net loss of the metal. Such rates assume an endless supply of gas. Self-limited growth needn't be saturated, since the cycle may clear the residues that stop a reactant by itself. A window is where growth is self-limited, the metal's share of the deposit is within 9 at.% of the film's, the precursor doesn't go on depositing with its residues, and no foreign solid is named. One is named only if it's favoured at the end of every dose (in unlimited growth, of the precursor's), among the elements and the incomplete set of compounds, nearly all binary, that were calculated. The face also has to hold over one atom a nm² of each of its foreign elements, even if only in whole ligands, so a solid may be favoured within a window too. Of several, the one that gains most for each of its atoms is named, though another may be more stable. All four functionals put every checked deposition from a halide, a carbonyl or RuO4 too far uphill, by about half of its enthalpy's mean size, so a lack of growth, or etching, may be false even where they agree.", "doubt": "The precursor's carbon has no sink in the model's main runs, so any that stays shuts the face, and limits the growth by assumption. A lack of deposition by the precursor alone, or a window's upper end, is therefore no sign that it's stable. In the other limit, if its carbon can also become graphite with no barrier, which may be too easy, the precursor alone first goes on depositing at 100 °C in rev-vdW-DF2. Only bare C atoms and chains become graphite, so any other fragments can jam the face, and delay that by over 100 K.", "rev-vdW-DF2": {"outcomes": {"50 to 425 °C": "no growth of W, with solid C favoured", "450 to 475 °C": "no growth of W, with solid WC favoured", "500 to 600 °C": "no growth of W, with solid C favoured", "625 to 650 °C": "no growth of W, with solid WC favoured"}, "°C": [100, 150, 200, 250, 300, 350, 400], "W in a cycle": [0, 0, 0, 0, 0, 0, 0], "W from the precursor alone, with no sink for its carbon": [0, 0, 0, 0, 0, 0, 0], "W from the precursor alone, if its residues can form solids, and its carbon graphite, with no barrier": [0.99, 6.3, 6.4, 5.9, 5.5, 5.4, 5.5], "C left in broken ligands by its first dose": [14, 14, 13, 13, 14, 14, 14], "at_400_°C_where_the_cycles_give_no_growth": {"left_on_each_nm2": {"C2*": 7.0}, "most_limiting_step": "The face is still slowly filling with C, of which the doses remove less than they bring."}}, "r²SCAN+rVV10": {"outcomes": {"50 to 450 °C": "no growth of W, with solid C favoured", "475 to 500 °C": "no growth of W, with solid WC favoured", "525 to 550 °C": "no growth of W, with solid C favoured", "575 to 650 °C": "no growth of W, with solid WC favoured"}, "°C": [100, 150, 200, 250, 300, 350, 400], "W in a cycle": [0, 0, 0, 0, 0, 0, 0], "W from the precursor alone, with no sink for its carbon": [0, 0, 0, 0, 0, 0, 0], "W from the precursor alone, if its residues can form solids, and its carbon graphite, with no barrier": [0.026, 2.0, 8.6, 8.2, 7.7, 7.4, 7.4], "C left in broken ligands by its first dose": [14, 14, 14, 14, 14, 14, 14], "at_400_°C_where_the_cycles_give_no_growth": {"left_on_each_nm2": {"C2*": 7.0}, "most_limiting_step": "The face is still slowly filling with C, of which the doses remove less than they bring."}}, "optB88-vdW": {"outcomes": {"50 to 650 °C": "no growth of W, with solid C favoured"}, "°C": [100, 150, 200, 250, 300, 350, 400], "W in a cycle": [0, 0, 0, 0, 0, 0, 0], "W from the precursor alone, with no sink for its carbon": [0, 0, 0, 0, 0, 0, 0], "W from the precursor alone, if its residues can form solids, and its carbon graphite, with no barrier": [0.73, 4.9, 5.8, 5.2, 4.7, 4.4, 4.3], "C left in broken ligands by its first dose": [13, 14, 13, 13, 14, 14, 14], "at_400_°C_where_the_cycles_give_no_growth": {"left_on_each_nm2": {"C2*": 7.0, "C*": 0.053}, "most_limiting_step": "The face is still slowly filling with C, of which the doses remove less than they bring."}}, "RPBE": {"outcomes": {"50 to 75 °C": "no growth of W", "100 to 150 °C": "no growth of W, with solid WC favoured", "175 to 200 °C": "no growth of W, with solid C favoured", "225 to 650 °C": "no growth of W, with solid WC favoured"}, "°C": [100, 150, 200, 250, 300, 350, 400], "W in a cycle": [0, 0, 0, 0, 0, 0, 0], "W from the precursor alone, with no sink for its carbon": [0, 0, 0, 0, 0, 0, 0], "W from the precursor alone, if its residues can form solids, and its carbon graphite, with no barrier": [0, 0, 0, 0, 0, 0, 0], "still_changing_in_the_last_cycle": "625 °C", "C left in broken ligands by its first dose": [0, 0, 0, 0, 0, 0, 0.0089], "at_400_°C_where_the_cycles_give_no_growth": {"left_on_each_nm2": {"C2*": 3.7, "C*": 0.063}, "most_limiting_step": "The face is still slowly filling with C, of which the doses remove less than they bring."}}, "rev-vdW-DF2, if every adsorbate crowds every other": {"50 to 75 °C": "no growth of W, with solid WC favoured", "100 to 150 °C": "no growth of W, with solid C favoured", "175 to 225 °C": "no growth of W, with solid WC favoured", "250 to 350 °C": "no growth of W, with solid C favoured", "375 to 650 °C": "no growth of W, with solid WC favoured"}}, "one_simulated_cycle": {"about": "Cycle 100 of rev-vdW-DF2's simulation at 400 °C, on each nm². Only the largest amounts are given.", "doses": [{"dose": "W(CH3)6", "gases_given_off_less_taken_up": {}, "left_after_its_purge": {"C2*": 7.0}}, {"dose": "chd", "gases_given_off_less_taken_up": {"chd(g)": -1.1, "C6H6(g)": 1.1, "H2(g)": 1.1}, "left_after_its_purge": {"C2*": 7.0}}]}, "simulated_window_up_to_400_°C": {"rev-vdW-DF2": "none", "r²SCAN+rVV10": "none", "optB88-vdW": "none", "RPBE": "none", "agreement": "No functional has one.", "rev-vdW-DF2, if every adsorbate crowds every other": "none"}}